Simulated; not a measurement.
{"formula": "TlBr", "space_group": "Fm-3m", "property": "Bader charges", "method": {"name": "r²SCAN+rVV10, with Bader's analysis of the density", "program": "our DFT code", "known_error": "In our tests on over 100 crystals, our DFT code's and VASP's mean charges of an element differed by 0.01 e in the median, and by about 0.3 e at most, in perchlorates, where our DFT code's match a calculation with all the electrons."}, "notes": ["A Bader charge is not an oxidation state: in a salt it's usually smaller, and in an alloy it also counts how the atoms share the space.", "Our own script averages the atoms' charges, and gives any maximum of the density on a bond between two like atoms of a non-metal or metalloid to those atoms.", "The values leave out spin–orbit coupling.", "The remaining notes are on the crystal's structure and ground state.", "A real form can lie above another if it is made at high pressure or temperature. DFT can also misrank two forms, as r²SCAN puts rutile above anatase, and hcp Co above bcc.", "Without spin–orbit coupling, the gap in r²SCAN+rVV10 of a halide of Tl or Pb is typically about 10% too narrow.", "With spin–orbit coupling a gap in r²SCAN+rVV10 is usually too narrow, so it needn't be nearer the real one than the gap without."], "values": {"mean_charges_e": {"Tl": 0.67, "Br": -0.67}, "mean_basin_volumes_Å3": {"Tl": 32.9, "Br": 39.0}}, "structure": {"cell": {"a": 6.602}, "sites": [["Tl", "4a", 0, 0, 0], ["Br", "4b", 0.5, 0.5, 0.5]], "relaxed_in": "r²SCAN+rVV10", "starting_structure": "a calculated one from the Materials Project"}, "ground_state": {"method": "r²SCAN+rVV10", "program": "our DFT code", "energy_above_hull_meV_per_atom": 34, "magnetic_order": "none"}, "notes_on_the_results": {"notes": ["The remaining notes are on the crystal's structure and ground state.", "The crystal lies 34 meV per atom above another structure of this formula, a measured one (COD 9008825) in space group Pm-3m."]}, "run_times": {"this_property": ["Our DFT code, r²SCAN+rVV10 single point with Bader charges (2 atoms, 8×8×8 k-mesh): 4 s on 4 vCPUs (AMD EPYC)."]}}